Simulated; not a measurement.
{"material": "amorphous C₇₄H₂₆ at 2.630 g/cm³", "nominal_atomic_percent": {"C": 74.0, "H": 26.0}, "how_its_cells_were_made": "Learned potentials (NEPs) cooled 6 melts of about 123 atoms (starting temperature 4000 K) at 8.8 to 140 K/ps, at the stated density. Of several coolings of each, the amorphous one of lowest energy was annealed by the learned potential PET-MAD. The amorphous ones were 6 from NEP89. VASP, in r²SCAN+rVV10 without spin, then relaxed each glass's atoms at 0 K. Springs hindered gas molecules from forming while it was hot. The density is an input. So fast a quench leaves far more dangling bonds than a real film has, and the composition may really crystallise or unmix.", "cell": "Number 2 of 6. One cell's values scatter about the glass's.", "atoms_in_the_cell": {"C": 91, "H": 32}, "structure": {"method": "A learned potential's quench, last relaxed in r²SCAN+rVV10 by our DFT code.", "cubic_cell_side_angstrom": 8.923, "positions_angstrom": {"C": [[6.15, 2.64, 6.7], [4.91, 1.28, 4.97], [0.38, 0.86, 5.59], [5.1, 1.19, 8.68], [5.19, 3.57, 8.85], [3.49, 7.73, 3.36], [8.02, 7.89, 1.93], [1.74, 6.18, 3.21], [5.3, 5.44, 4.15], [8.36, 3.17, 6.21], [2.75, 6.1, 0.43], [5.41, 0.09, 4.43], [2.19, 3.88, 3.46], [3.86, 2.04, 4.61], [7.55, 6.41, 3.97], [2.8, 8.76, 2.51], [6.16, 5.27, 1.82], [0.88, 7.35, 3.41], [7.76, 1.19, 7.57], [0.01, 6.87, 8.87], [5.03, 4.7, 6.53], [6.31, 3.3, 3.24], [0.96, 7.69, 0.48], [8.79, 1.1, 0.89], [6.63, 5.99, 0.5], [6.68, 2.03, 3.27], [8.91, 3.54, 0.16], [4.16, 3.7, 1.04], [4.14, 5.97, 0.68], [5.07, 5.84, 5.66], [6.95, 0.02, 4.11], [5.02, 2.47, 7.8], [6.72, 3.9, 1.94], [6.95, 4.94, 8.26], [8.5, 2.1, 5.08], [6.17, 3.96, 5.86], [3.09, 6.45, 3.27], [2.33, 7.43, 0.48], [3.73, 2.71, 7.11], [3.83, 3.88, 6.19], [6.27, 1.05, 2.16], [2.46, 1.79, 4.58], [5.18, 6.3, 8.65], [7.02, 8.31, 8.85], [7.08, 7.62, 4.87], [7.62, 4.5, 5.9], [2.34, 6.78, 6.61], [7.52, 3.53, 8.58], [3.73, 0.6, 0.1], [6.88, 8.63, 2.61], [4.54, 8.88, 7.86], [0.37, 8.7, 1.47], [4.61, 5.08, 1.73], [3.31, 8.42, 1.07], [0.16, 0.74, 7.06], [5.46, 4.84, 7.99], [1.28, 8.67, 2.7], [7.5, 2.64, 7.31], [2.73, 3.59, 0.5], [1.67, 2.73, 4.05], [4.2, 3.44, 4.67], [7.18, 1.47, 4.58], [1.98, 2.34, 1.09], [0.23, 2.87, 3.99], [5.64, 3.95, 4.42], [7.54, 0.81, 0.09], [7.63, 7.17, 0.61], [8.06, 5.11, 4.59], [0.49, 2.34, 0.8], [0.19, 5.8, 7.84], [2.53, 1.46, 8.85], [0.05, 4.39, 3.9], [4.86, 7.92, 3.72], [2.66, 2.76, 8.1], [6.46, 3.09, 0.64], [6.3, 6.11, 3.16], [1.24, 4.91, 3.24], [3.45, 4.15, 3.68], [8.5, 6.87, 2.9], [4.94, 7.42, 7.61], [7.75, 5.49, 7.17], [6.08, 1.75, 5.56], [5.83, 7.49, 2.7], [1.01, 6.13, 6.6], [1.88, 0.71, 5.37], [4.07, 5.34, 3.23], [6.33, 1.53, 0.7], [2.02, 4.89, 0.34], [5.08, 7.07, 6.25], [0.72, 4.71, 8.77], [5.58, 7.78, 5.12]], "H": [[4.32, 2.91, 1.78], [0.96, 0.56, 3.33], [1.09, 5.21, 6.02], [0.46, 3.39, 6.51], [8.81, 2.49, 3.01], [0.34, 6.76, 6.01], [4.26, 0.32, 6.88], [8.68, 5.99, 2.28], [2.37, 0.67, 6.34], [8.86, 0.02, 5.09], [1.78, 0.77, 8.51], [2.12, 8.66, 4.94], [3.18, 0.81, 2.78], [6.91, 8.09, 7.8], [0.86, 1.43, 7.49], [5.4, 7.39, 1.73], [5.19, 0.96, 2.37], [0.41, 8.66, 7.4], [7.35, 6.43, 6.85], [1.73, 3.01, 7.61], [7.8, 3.99, 2.01], [6.99, 0.66, 7.01], [7.64, 7.71, 5.79], [3.5, 1.83, 6.55], [2.68, 6.89, 5.59], [6.03, 8.33, 0.34], [3.05, 6.17, 7.12], [2.34, 7.75, 7.09], [2.21, 2.07, 2.1], [4.19, 7.83, 1.22], [2.91, 4.46, 6.17], [0.83, 7.53, 4.48]]}}, "density": {"method": "It's an input.", "g_per_cm3": 2.63}, "pressure": {"method": "The static pressure at that density, in r²SCAN+rVV10 by our DFT code.", "known_error": "It was within 1.5 GPa of VASP's in 19 films. It depends on the quench, and isn't a prediction of a deposited film's stress.", "caution": "Some of these results are doubtful; see the notes after them.", "gpa": 16.8, "notes_on_the_results": {"caution": ["At this density the quenched network is strongly compressed, so the values below aren't those of a film that is free of stress."]}}, "thermal_conductivity": {"method": "Calculated by the harmonic theory of Allen and Feldman, in r²SCAN+rVV10 without spin, by our plane-wave PAW DFT code. That relaxed the cell's atoms again at its volume, to 0.003 eV/Å, and found its force constants by perturbation theory, at 500 eV and the k-point (¼, ¼, ¼). They were interpolated to 4×4×4 wavevectors. The long-ranged forces of the Born charges are left out in this cell, where the filled and empty levels at that k-point, which may be a defect's, lie within 0.5 eV, and the levels there are smeared by 0.05 eV. A mode's diffusivity sums its couplings to the others by the heat flux, and we gave that sum's delta function a Gaussian's standard deviation of 2.9 meV, which is four spacings of the lower half of the modes. The modes have Bose–Einstein statistics, and the structure is frozen at every temperature. Anharmonicity, the long free paths of sound waves, any electrons' heat and a film's interfaces are left out.", "known_error": "It failed its check, and can read far too low. For 17 films of silicon nitride, silicon and carbon at room temperature, it gave a median 0.7 of the measured value, and 0.4 to 1.0 for eight in ten. It told them apart no better than one constant does. Hydrogenated silicon came out at a third of the measured value, and a bulk diamond-like carbon at under a tenth. Three carbon films read 0.8 to 1.5 at room temperature, and 0.4 to 0.9 at 100 K.", "cautions": ["Some of these results are doubtful; see the notes after them."], "at_300_k_w_per_m_k": 1.72, "along_x_y_and_z_at_300_k_w_per_m_k": [1.87, 1.86, 1.42], "by_temperature_w_per_m_k": {"100 K": 0.418, "150 K": 0.771, "200 K": 1.12, "250 K": 1.44, "300 K": 1.72, "400 K": 2.14, "500 K": 2.43, "600 K": 2.62}, "notes_on_the_results": {"cautions": ["In this cell, halving or doubling the Gaussian changes the value at 300 K by 12%.", "In this cell, halving or doubling the Gaussian changes the value at 100 K by 38%."]}}, "run_times": ["r²SCAN+rVV10 relaxation, perturbation theory and Allen–Feldman sums in our DFT code (123 atoms): 368 s on 16 vCPUs (AMD EPYC)."]}